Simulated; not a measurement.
{"material": "Mg₂Y on ZnTe(001)", "family": "metallic compounds on III–V and II–VI semiconductors", "design": {"semiconductor": "ZnTe", "face": "(001)", "contact": "Mg2Y"}, "name": "Mg₂Y on ZnTe(001)", "semiconductor": "ZnTe", "semiconductor_face": "(001)", "contact": "Mg2Y", "contact_structure": "relaxed from COD 1538856", "contact_space_group": "P6_3/mmc", "spin": "none, so any magnetic order is left out", "terminating_element": null, "segregated_element": null, "method": "Periodic cells of alternating semiconductor and contact, each with two interfaces and its own orientation of the contact, which takes the strain. The learned potential PET-MAD chose each cell's endings and arrangement. Our DFT code then relaxed all but the semiconductor's middle in r²SCAN (PAW, 480 eV). A barrier joins r²SCAN's Fermi level to the bulk's HSE06 band edges through the electrostatic potential in that middle, with spin–orbit coupling in the valence edge. It and the interface energy are means of the cell's two interfaces. The interface energy is against the bulk semiconductor and the strained contact, whose strain energy is the learned potential's, at the chemical potentials given, which are in the middle of any range that is left free, and against the pure element for any added atoms. That with no reservoir has each cell at the potentials that favour it least, of those that the two crystals allow. A relaxation has settled once its forces are under 0.12 eV/Å and the next step promises under 0.03 eV, or once they are under 0.35 eV/Å and two steps have gained under 0.03 eV.", "check_against_measurements": {"summary": "This method failed its comparison with measurements on such contacts. Against 47 published barriers of cleanly laid contacts on III–V crystals, nearly all pure metals and two on an antimony-covered face, it was 0.30 eV off (root mean square), and 0.19 eV too low on average. The difference between two contacts on one crystal was 0.22 eV off, which is worse than the 0.17 eV of predicting none, though the difference between two semiconductors under one metal did beat that. These compounds, the ordered alloys and interface energies are unchecked. So these values are this method's, and aren't known to be a real contact's.", "properties": {}}, "notes": ["every interface is clean and at 0 K; the search lets the outer 3 to 4 Å of each crystal mix, which for a reactive metal can take up most or all of the contact, as that may be only 11 Å thick", "the search is short and can miss the lowest arrangement, and the barriers have no image lowering or band bending", "the k-mesh is shifted to leave out the zone's centre, so states at a band's very edge aren't sampled; a negative barrier means that the Fermi level lies in the band, and its size is rough", "VASP supplied the band edges' small steps from the k-mesh to the true extrema, and the spin–orbit shift", "the comparison with measurements above has no II–VI crystal; in a separate one, electron barriers on ZnS, ZnTe and CdTe were nearly 0.4 eV too low"], "caution": "Some of these results are doubtful; see the notes after them.", "electron_barrier_eV": 0.9, "hole_barrier_eV": 1.06, "hse06_band_gap_eV": 1.96, "interface_energy_J_per_m2": -0.92, "interface_energy_with_no_reservoir_J_per_m2": -0.53, "values_are": "means over the cells", "cells_without_a_result": 0, "barrier_standard_error_eV": 0.18, "barrier_standard_error_is": "from the difference between a cell's two interfaces", "chemical_potentials_against_the_elements_eV": {"Zn": -0.57, "Te": -0.57, "Mg": -0.09, "Y": -0.18}, "cells": [{"contact_face": "(0001)", "contact_strains_percent": [1.0, -2.8], "area_angstrom2": 93.5, "formula": "Mg39Te46Y26Zn40", "electron_barrier_eV": 0.9, "hole_barrier_eV": 1.06, "interface_energy_J_per_m2": -0.92, "rough_electron_barriers_at_the_semiconductors_upper_and_lower_faces_from_the_field_in_its_middle_eV": [0.72, 1.08], "k_mesh": [4, 2, 1], "largest_force_eV_per_angstrom": 0.048, "relaxation_settled": true, "thickest_mixed_layer_angstrom": 3.6, "contact_atoms": 65, "contact_atoms_over_3.6_angstrom_from_the_semiconductors": 35, "structure_from_the_learned_potential": {"lattice_angstrom": [[4.324, 4.324, 0.0], [-12.971, 8.647, 0.0], [-5.902, 1.861, 44.793]], "species": ["Mg", "Mg", "Mg", "Mg", "Mg", "Mg", "Mg", "Mg", "Mg", "Y", "Y", "Y", "Zn", "Mg", "Mg", "Mg", "Te", "Y", "Zn", "Zn", "Te", "Te", "Te", "Y", "Y", "Y", "Y", "Te", "Zn", "Te", "Te", "Te", "Te", "Te", "Zn", "Zn", "Zn", "Zn", "Zn", "Zn", "Te", "Te", "Te", "Te", "Te", "Zn", "Zn", "Zn", "Zn", "Zn", "Te", "Te", "Te", "Te", "Te", "Zn", "Zn", "Zn", "Zn", "Zn", "Te", "Te", "Te", "Te", "Te", "Zn", "Zn", "Zn", "Zn", "Zn", "Te", "Te", "Te", "Te", "Te", "Zn", "Zn", "Zn", "Zn", "Zn", "Te", "Te", "Te", "Te", "Te", "Zn", "Zn", "Zn", "Zn", "Zn", "Te", "Te", "Te", "Te", "Te", "Zn", "Zn", "Zn", "Zn", "Te", "Y", "Te", "Te", "Y", "Te", "Zn", "Y", "Mg", "Mg", "Mg", "Te", "Te", "Y", "Y", "Y", "Mg", "Mg", "Mg", "Mg", "Mg", "Mg", "Mg", "Mg", "Mg", "Y", "Y", "Y", "Mg", "Mg", "Mg", "Y", "Y", "Y", "Mg", "Mg", "Mg", "Mg", "Mg", "Mg", "Mg", "Mg", "Mg", "Y", "Y", "Y", "Mg", "Mg", "Mg", "Y", "Y", "Y"], "cartesian_positions_angstrom": [[-4.561, 5.345, -18.51], [-2.356, 7.538, -18.471], [1.11, 3.854, -18.386], [-7.387, 6.204, -18.329], [-1.744, 4.605, -18.543], [-10.183, 6.946, -18.295], [-1.054, 1.703, -18.413], [-8.879, 11.95, -18.142], [-8.077, 9.079, -18.145], [-4.956, 8.147, -16.504], [0.066, 6.593, -16.312], [-11.001, 10.061, -16.118], [2.4, 4.642, -16.167], [-6.23, 5.09, -15.815], [-7.184, 10.914, -15.708], [-0.865, 3.096, -15.832], [-2.994, 5.185, -15.822], [-8.296, 7.607, -15.13], [-5.477, 9.404, -14.104], [-5.417, 6.809, -13.739], [-9.149, 10.454, -13.541], [-0.039, 1.932, -13.288], [-0.468, 6.346, -13.16], [1.876, 4.326, -13.301], [-2.846, 8.406, -12.84], [-11.159, 8.117, -12.671], [-3.395, 4.714, -12.842], [-8.553, 6.662, -12.258], [-5.683, 6.56, -11.232], [-6.402, 4.266, -9.901], [2.207, 4.065, -10.11], [-6.402, 8.783, -10.018], [-2.164, 4.583, -9.983], [-10.78, 8.911, -9.88], [-1.767, 2.148, -9.432], [0.125, 4.376, -8.47], [-8.537, 8.561, -8.496], [-8.526, 12.771, -8.455], [-4.346, 8.719, -8.424], [-4.287, 4.384, -8.338], [-0.082, 2.136, -6.997], [-8.637, 6.501, -6.861], [-8.648, 10.728, -6.872], [0.029, 6.483, -6.897], [-4.312, 6.538, -6.87], [-6.486, 10.809, -5.35], [-2.162, 6.486, -5.35], [-6.486, 6.486, -5.35], [2.162, 2.162, -5.35], [-2.162, 2.162, -5.35], [-10.809, 8.647, -3.822], [-2.162, 8.647, -3.822], [-6.486, 8.647, -3.822], [2.162, 4.324, -3.822], [-2.162, 4.324, -3.822], [-4.324, 8.647, -2.293], [0.0, 4.324, -2.293], [-4.324, 4.324, -2.293], [-8.647, 8.647, -2.293], [4.324, 4.324, -2.293], [-8.647, 6.486, -0.764], [0.0, 6.486, -0.764], [-4.324, 6.486, -0.764], [-8.647, 10.809, -0.764], [0.0, 2.162, -0.764], [-2.162, 6.486, 0.764], [2.162, 2.162, 0.764], [-2.162, 2.162, 0.764], [-6.486, 6.486, 0.764], [-6.486, 10.809, 0.764], [-2.162, 8.647, 2.293], [2.162, 4.324, 2.293], [-2.162, 4.324, 2.293], [-6.486, 8.647, 2.293], [-10.809, 8.647, 2.293], [0.0, 4.324, 3.822], [-8.647, 8.647, 3.822], [4.324, 4.324, 3.822], [-4.324, 4.324, 3.822], [-4.324, 8.647, 3.822], [0.0, 6.486, 5.35], [-8.647, 10.809, 5.35], [0.0, 2.162, 5.35], [-4.324, 6.486, 5.35], [-8.647, 6.486, 5.35], [2.155, 2.309, 6.897], [-6.511, 6.475, 6.868], [-6.482, 10.866, 6.787], [-2.135, 2.024, 6.899], [-2.156, 6.43, 6.845], [-6.75, 8.725, 8.289], [-10.832, 8.674, 8.316], [-1.993, 4.281, 8.396], [2.441, 4.331, 8.593], [-2.173, 8.563, 8.466], [-4.61, 8.58, 9.627], [-4.073, 4.33, 9.887], [0.204, 4.388, 9.873], [-8.781, 9.474, 9.937], [-4.82, 6.461, 11.208], [-11.514, 8.062, 11.131], [0.29, 6.554, 11.622], [0.457, 2.33, 11.744], [-2.373, 8.192, 11.769], [-5.006, 10.206, 11.817], [-9.487, 10.436, 12.063], [2.627, 4.788, 13.152], [-9.033, 8.064, 13.69], [-0.705, 3.868, 13.992], [-7.906, 11.194, 14.072], [-2.738, 6.042, 14.177], [-6.434, 5.372, 14.398], [-5.22, 8.473, 14.528], [-11.253, 10.143, 14.599], [-4.13, 3.026, 14.703], [1.064, 4.381, 16.369], [-1.173, 2.158, 16.389], [-10.456, 7.244, 16.467], [-8.28, 9.372, 16.453], [-9.099, 12.327, 16.5], [-7.673, 6.563, 16.702], [-2.558, 7.913, 16.774], [-4.662, 5.796, 16.781], [-1.809, 5.069, 16.773], [-11.185, 10.108, 18.297], [-5.454, 8.674, 18.345], [-3.955, 2.893, 18.396], [-7.834, 11.081, 18.97], [-6.412, 5.318, 19.149], [-0.544, 3.802, 19.046], [-8.801, 7.711, 19.619], [-3.015, 6.264, 19.716], [2.756, 4.825, 19.626], [-11.653, 8.478, 21.447], [-5.908, 7.017, 21.527], [-0.095, 5.568, 21.535], [-9.548, 10.587, 21.442], [-3.805, 9.115, 21.522], [-2.305, 3.367, 21.538], [0.629, 2.646, 21.542], [-6.612, 9.842, 21.454], [-5.131, 4.05, 21.52], [-8.819, 7.701, 23.319], [-3.011, 6.237, 23.369], [2.776, 4.866, 23.37], [-7.856, 11.102, 23.876], [-6.383, 5.234, 23.911], [-0.596, 3.904, 24.068], [-11.153, 10.16, 24.637], [-5.471, 8.598, 24.615], [-3.944, 2.924, 24.712]]}, "structure_relaxed_in_r2scan": {"lattice_angstrom": [[4.324, 4.324, 0.0], [-12.971, 8.647, 0.0], [-5.969, 1.95, 44.765]], "species": ["Mg", "Mg", "Mg", "Mg", "Mg", "Mg", "Mg", "Mg", "Mg", "Y", "Y", "Y", "Zn", "Mg", "Mg", "Mg", "Te", "Y", "Zn", "Zn", "Te", "Te", "Te", "Y", "Y", "Y", "Y", "Te", "Zn", "Te", "Te", "Te", "Te", "Te", "Zn", "Zn", "Zn", "Zn", "Zn", "Zn", "Te", "Te", "Te", "Te", "Te", "Zn", "Zn", "Zn", "Zn", "Zn", "Te", "Te", "Te", "Te", "Te", "Zn", "Zn", "Zn", "Zn", "Zn", "Te", "Te", "Te", "Te", "Te", "Zn", "Zn", "Zn", "Zn", "Zn", "Te", "Te", "Te", "Te", "Te", "Zn", "Zn", "Zn", "Zn", "Zn", "Te", "Te", "Te", "Te", "Te", "Zn", "Zn", "Zn", "Zn", "Zn", "Te", "Te", "Te", "Te", "Te", "Zn", "Zn", "Zn", "Zn", "Te", "Y", "Te", "Te", "Y", "Te", "Zn", "Y", "Mg", "Mg", "Mg", "Te", "Te", "Y", "Y", "Y", "Mg", "Mg", "Mg", "Mg", "Mg", "Mg", "Mg", "Mg", "Mg", "Y", "Y", "Y", "Mg", "Mg", "Mg", "Y", "Y", "Y", "Mg", "Mg", "Mg", "Mg", "Mg", "Mg", "Mg", "Mg", "Mg", "Y", "Y", "Y", "Mg", "Mg", "Mg", "Y", "Y", "Y"], "cartesian_positions_angstrom": [[-4.489, 5.247, -18.466], [-2.273, 7.448, -18.435], [1.213, 3.816, -18.41], [-7.332, 6.109, -18.281], [-1.662, 4.523, -18.532], [-10.122, 6.878, -18.285], [-0.949, 1.655, -18.434], [-8.823, 11.907, -18.199], [-8.027, 9.015, -18.161], [-4.831, 8.06, -16.446], [0.201, 6.477, -16.363], [-10.917, 10.0, -16.322], [2.559, 4.618, -16.202], [-6.126, 5.026, -15.742], [-7.207, 10.896, -15.699], [-0.826, 2.976, -15.755], [-2.955, 5.152, -15.93], [-8.263, 7.592, -15.142], [-5.495, 9.42, -14.109], [-5.344, 6.864, -13.709], [-9.3, 10.499, -13.623], [-0.244, 2.062, -12.94], [-0.476, 6.457, -13.191], [1.812, 4.346, -13.342], [-2.846, 8.524, -12.752], [-11.258, 8.136, -12.627], [-3.384, 4.849, -12.942], [-8.623, 6.745, -12.277], [-5.7, 6.568, -11.204], [-6.48, 4.287, -9.829], [2.133, 4.104, -10.077], [-6.44, 8.79, -9.994], [-2.242, 4.574, -9.981], [-10.822, 8.868, -9.836], [-1.885, 2.195, -10.73], [0.037, 4.327, -8.441], [-8.563, 8.585, -8.474], [-8.627, 12.915, -8.401], [-4.404, 8.726, -8.386], [-4.317, 4.328, -8.328], [-0.038, 2.164, -6.904], [-8.645, 6.514, -6.835], [-8.65, 10.774, -6.878], [0.013, 6.459, -6.882], [-4.32, 6.516, -6.862], [-6.486, 10.809, -5.35], [-2.162, 6.486, -5.35], [-6.486, 6.486, -5.35], [2.162, 2.162, -5.35], [-2.162, 2.162, -5.35], [-10.809, 8.647, -3.822], [-2.162, 8.647, -3.822], [-6.486, 8.647, -3.822], [2.162, 4.324, -3.822], [-2.162, 4.324, -3.822], [-4.324, 8.647, -2.293], [0.0, 4.324, -2.293], [-4.324, 4.324, -2.293], [-8.647, 8.647, -2.293], [4.324, 4.324, -2.293], [-8.647, 6.486, -0.764], [0.0, 6.486, -0.764], [-4.324, 6.486, -0.764], [-8.647, 10.809, -0.764], [0.0, 2.162, -0.764], [-2.162, 6.486, 0.764], [2.162, 2.162, 0.764], [-2.162, 2.162, 0.764], [-6.486, 6.486, 0.764], [-6.486, 10.809, 0.764], [-2.162, 8.647, 2.293], [2.162, 4.324, 2.293], [-2.162, 4.324, 2.293], [-6.486, 8.647, 2.293], [-10.809, 8.647, 2.293], [0.0, 4.324, 3.822], [-8.647, 8.647, 3.822], [4.324, 4.324, 3.822], [-4.324, 4.324, 3.822], [-4.324, 8.647, 3.822], [0.0, 6.486, 5.35], [-8.647, 10.809, 5.35], [0.0, 2.162, 5.35], [-4.324, 6.486, 5.35], [-8.647, 6.486, 5.35], [2.152, 2.288, 6.911], [-6.507, 6.469, 6.877], [-6.479, 10.86, 6.819], [-2.142, 1.993, 6.899], [-2.161, 6.42, 6.856], [-6.745, 8.703, 8.298], [-10.803, 8.677, 8.344], [-1.995, 4.243, 8.367], [2.412, 4.309, 8.582], [-2.187, 8.562, 8.437], [-4.599, 8.531, 9.624], [-4.091, 4.229, 9.84], [0.176, 4.362, 9.89], [-8.743, 9.566, 9.953], [-4.713, 6.375, 11.141], [-11.509, 8.001, 11.157], [0.258, 6.502, 11.631], [0.509, 2.315, 11.764], [-2.376, 8.22, 11.842], [-5.004, 10.159, 11.814], [-9.513, 10.419, 12.106], [2.616, 4.826, 13.185], [-9.034, 8.029, 13.708], [-0.711, 3.914, 13.988], [-7.922, 11.235, 14.109], [-2.742, 6.131, 14.246], [-6.402, 5.472, 14.403], [-5.256, 8.618, 14.654], [-11.239, 10.15, 14.629], [-4.108, 3.033, 14.745], [1.06, 4.407, 16.43], [-1.186, 2.194, 16.424], [-10.448, 7.263, 16.526], [-8.291, 9.392, 16.486], [-9.096, 12.36, 16.531], [-7.673, 6.591, 16.718], [-2.563, 7.955, 16.748], [-4.659, 5.841, 16.766], [-1.809, 5.104, 16.801], [-11.188, 10.136, 18.35], [-5.461, 8.701, 18.368], [-3.926, 2.912, 18.423], [-7.842, 11.105, 18.985], [-6.402, 5.342, 19.14], [-0.559, 3.842, 19.057], [-8.799, 7.714, 19.669], [-3.01, 6.283, 19.755], [2.76, 4.841, 19.643], [-11.652, 8.49, 21.472], [-5.901, 7.033, 21.514], [-0.074, 5.588, 21.531], [-9.552, 10.591, 21.462], [-3.796, 9.117, 21.508], [-2.303, 3.37, 21.536], [0.634, 2.646, 21.537], [-6.615, 9.844, 21.487], [-5.123, 4.059, 21.504], [-8.824, 7.713, 23.328], [-2.998, 6.215, 23.325], [2.783, 4.871, 23.356], [-7.867, 11.111, 23.906], [-6.376, 5.256, 23.891], [-0.572, 3.923, 24.038], [-11.151, 10.16, 24.659], [-5.444, 8.591, 24.61], [-3.967, 2.933, 24.662]]}}], "notes_on_the_results": {"notes": ["in cell 1 the two interfaces together are rich in the semiconductor's anions, as the search could choose among a face's endings and add atoms; a real contact with fewer to draw on could have another barrier", "in its cell the two crystals have mixed, so the interface isn't abrupt: the barrier there is that of the mixed layer found, and not of the contact's own crystal and face, and the interface energy includes the heat of that reaction, as far as this thin cell and short search let it go", "the search could add or remove atoms at the chemical potentials given, as if from a reservoir, and the interface energy includes what that gained; had the two crystals been their only source, with pure elements left over, the same cells would give −0.53 J/m², or less if those elements reacted in turn", "the calculated gap is 0.2 to 0.4 eV narrower than the measured one"]}, "run_times": ["structure search with the learned potential PET-MAD (151 atoms): 799 s on 16 vCPUs (AMD EPYC).", "r²SCAN relaxation in our DFT code (151 atoms): 276 s on 16 vCPUs (AMD EPYC).", "r²SCAN single point in our DFT code (151 atoms): 303 s on 60 vCPUs (Intel Xeon)."]}